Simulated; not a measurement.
{"formula": "NbN", "space_group": "Fm-3m", "property": "the elastic constants, and the bulk, shear and Young's moduli, in a hybrid", "method": {"name": "small strains in a hybrid, starting from the crystal as relaxed in B3LYP", "program": "dft", "run_in": "B3LYP", "as_run": ["The DFT code strained the relaxed crystal in B3LYP. Its stresses are corrected for a coarse k-mesh by runs of r²SCAN. r²SCAN has next to no gap there, so that correction is rough. With unscreened exchange a metal's shear constants may be further off."], "in_general": "The crystal is strained slightly along each independent direction, in the hybrid that relaxed it and its own magnetic order. Each cell's atoms are relaxed on a coarse k-mesh, and r²SCAN's change of stress on a fine one corrects for that, except in a magnetic or correlated insulator, or where a strain nearly closes r²SCAN's gap. The moduli are Hill's means at 0 K. The DFT code relaxes the crystal and each strained cell's atoms, and gives the stresses. Our own scripts combine them and fit the constants."}, "caution": "Some of these results are doubtful; see the notes after them.", "structure": {"cell": {"a": 4.433}, "sites": [["Nb", "4a", 0, 0, 0], ["N", "4b", 0.5, 0.5, 0.5]], "relaxed_in": "B3LYP", "starting_structure": "a measured one from the Crystallography Open Database"}, "values": {"bulk_modulus_in_GPa": 314, "shear_modulus_in_GPa": 129, "Young's_modulus_in_GPa": 340}, "notes_on_the_results": {"notes": ["The DFT code strained the relaxed crystal in B3LYP. Its stresses are corrected for a coarse k-mesh by runs of r²SCAN. r²SCAN has next to no gap there, so that correction is rough. With unscreened exchange a metal's shear constants may be further off.", "Elastic constants in GPa (atoms relaxed under strains of about 2%): C₁₁ = 636, C₁₂ = 153, C₄₄ = 82.2.", "A polycrystal, by Hill's mean: bulk modulus 314 GPa, shear modulus 129 GPa, Young's modulus 340 GPa, Poisson's ratio 0.32.", "With 2,744 k-points on the coarse mesh in place of 2,000, the bulk and shear moduli are 314 and 124 GPa, and single strains' stiffnesses move by up to 10%.", "Held at the hybrid's lattice and not its own, and with its atoms relaxed, r²SCAN gives a bulk modulus of 305 GPa and a shear modulus of 125 GPa."], "on_the_method": {"caveats": ["With 2,744 k-points on the coarse mesh in place of 2,000, the bulk and shear moduli are 314 and 124 GPa, and single strains' stiffnesses move by up to 10%."]}}, "run_times": {"this_calculation": ["r²SCAN relaxation in a fixed cell for the elastic constants (2 atoms, 26×26×26 k-mesh, 1 step): 8 s on 4 vCPUs (Intel Xeon).", "r²SCAN relaxation in a fixed cell for the elastic constants, 2 runs (2 atoms, 26×26×26 k-mesh, 1 step): 10 to 11 s each on 16 vCPUs (Intel Xeon).", "B3LYP relaxation in a fixed cell for the elastic constants, 2 runs (2 atoms, 2,000 k-points, 1 step): 41 to 52 s each on 16 vCPUs (Intel Xeon).", "r²SCAN single point for the elastic constants, 6 runs (2 atoms): from 4 s (2,000 k-points) to 20 s (26×26×26 k-mesh) on 4 vCPUs (Intel Xeon), summing to 56 s.", "B3LYP single point for the elastic constants, 2 runs (2 atoms, 14×14×14 k-mesh): 42 to 43 s each on 16 vCPUs (AMD EPYC).", "Together these used 57 vCPU-minutes."]}}